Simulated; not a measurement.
{"formula": "Mn2F7", "space_group": "C2/c", "property": "Bader charges", "method": {"name": "r²SCAN+U+rVV10 (U = 1.7 eV on Mn), with Bader's analysis of the density", "program": "our DFT code", "known_error": "In our tests on over 100 crystals, our DFT code's and VASP's mean charges of an element differed by 0.01 e in the median, and by about 0.3 e at most, in perchlorates, where our DFT code's match a calculation with all the electrons."}, "notes": ["Sites are numbered by element in the order of the structure's list, and are given only where an element's atoms differ by 0.05 e or more.", "A Bader charge is not an oxidation state: in a salt it's usually smaller, and in an alloy it also counts how the atoms share the space.", "Our own script averages the atoms' charges, and gives any maximum of the density on a bond between two like atoms of a non-metal or metalloid to those atoms.", "The remaining notes are on the crystal's structure and ground state.", "In our tests on five chlorides and bromides, the gap in r²SCAN with a U was up to 1.5 eV too narrow. We have tested no fluoride, whose gap may be several eV too narrow.", "r²SCAN+U+rVV10 can choose the wrong magnetic order, or give one to a crystal that really has none."], "caution": "The crystal's structure or ground state is in some doubt; see the notes after the results.", "structure": {"cell": {"a": 5.066, "b": 9.353, "c": 9.627, "beta": 100.88}, "sites": [["Mn", "8f", 0.2188, 0.0302, 0.4214], ["F", "4e", 0, 0.9671, 0.25], ["F", "8f", 0.0233, 0.4247, 0.4011], ["F", "8f", 0.0836, 0.1195, 0.0221], ["F", "8f", 0.1891, 0.3201, 0.6613]], "relaxed_in": "r²SCAN+U+rVV10 (U = 1.7 eV on Mn)", "starting_structure": "a calculated one from the Materials Project"}, "values": {"mean_charges_e": {"Mn": 2.14, "F": -0.61}, "charges_of_unlike_sites_e": {"F1": -0.64, "F2": -0.64, "F3": -0.64, "F4": -0.55}, "mean_basin_volumes_Å3": {"Mn": 7.0, "F": 14.0}}, "ground_state": {"method": "r²SCAN+U+rVV10", "program": "our DFT code", "energy_above_hull_meV_per_atom": 75, "magnetic_order": "antiferromagnetic", "kind_of_order_is_decided_in_this_method": false}, "notes_on_the_results": {"notes": ["The remaining notes are on the crystal's structure and ground state.", "Another structure of this formula, one from the Materials Project in space group P2_1, lies 50 meV per atom below the crystal.", "The magnetic order is undecided, since the lowest states are too close to rank with confidence.", "The gap depends on the order: in r²SCAN+U+rVV10 and on the same k-points, another state, with a net moment of 7.0 μB per formula unit, has a gap that is 0.06 eV narrower."]}, "run_times": {"this_property": ["Our DFT code, r²SCAN+U+rVV10 single point with Bader charges (36 atoms, 96 k-points, spin-polarised): 2.5 min on 16 vCPUs (AMD EPYC)."]}}